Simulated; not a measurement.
{"formula": "CaCeY2N4", "space_group": "P2/m", "property": "band gap", "method": {"name": "HSE06, without phonons or spin–orbit coupling, but for the values that name the coupling", "program": "dft", "known_error": "In our three tests on gaps that end in an empty f level, HSE06 without spin–orbit coupling lay 0 to 1.1 eV above the measured optical gap."}, "values": {"band_gap_eV": 1.26, "gap_type": "direct", "valence_top_at": "Γ", "conduction_bottom_at": "Γ", "least_direct_gap_eV": 1.26, "band_gap_with_spin_orbit_eV": 1.23}, "structure": {"cell": {"a": 5.998, "b": 3.515, "c": 6.031, "beta": 108.41}, "sites": [["Ca", "1a", 0, 0, 0], ["Ce", "1e", 0.5, 0.5, 0], ["Y", "1f", 0, 0.5, 0.5], ["Y", "1g", 0.5, 0, 0.5], ["N", "2m", 0.2533, 0, 0.7438], ["N", "2n", 0.2696, 0.5, 0.254]], "relaxed_in": "r²SCAN", "starting_structure": "a calculated one from the Alexandria database"}, "ground_state": {"method": "r²SCAN", "program": "dft", "energy_above_hull_meV_per_atom": 32, "band_gap_eV": 0.84, "magnetic_order": "none"}, "notes_on_the_results": {"notes": ["The gap with spin–orbit coupling is HSE06's, less the 0.03 eV that the coupling takes from the gap in r²SCAN on this structure."]}, "run_times": {"this_property": ["HSE06 single point with band energies (8 atoms, 128 k-points, bands at 3 k-points): 35 s on 16 vCPUs (AMD EPYC).", "HSE06 single point (8 atoms, 128 k-points): 46 s on 16 vCPUs (Intel Xeon).", "r²SCAN+SOC single point with band energies (8 atoms, 120 k-points, with a search for the band edges over many further k-points): 11 s on 16 vCPUs (Intel Xeon).", "Together these used 25 vCPU-minutes.", "Of these, the runs added for a study of the band edges with spin–orbit coupling (methods run: r²SCAN+SOC) used 2.9 vCPU-minutes.", "A calculation may also rest on runs that weren't added for it."]}}